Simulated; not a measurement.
{"formula": "LuPtAl", "space_group": "Pnma", "property": "electric field gradients and quadrupole couplings", "method": {"name": "r²SCAN", "program": "dft", "known_error": "These runs use's own PAW data, which differ from the ground state's."}, "notes": ["The gradients are for atoms at rest. Vzz is the tensor's principal value of largest size. A coupling is the size of eQVzz/h, for the isotope's tabulated quadrupole moment Q (Stone, IAEA, INDC(NDS)-0833, 2021).", "Spin–orbit coupling is left out, which can move the gradients at and beside Lu and Pt. In our tests it moved some heavy elements' by next to nothing, and Bi's in Bi₂Se₃ by over half.", "We haven't compared a gradient at Pt with measurement, so the known error doesn't cover it."], "caution": "Some of these results are doubtful; see the notes after them.", "values": {"sites": {"Lu": {"Vzz_1e21_V_per_m2": 12.2, "asymmetry": 0.01, "isotope": "175Lu", "quadrupole_coupling_size_MHz": 1028, "highest_NQR_line_MHz": 220}, "Pt": {"Vzz_1e21_V_per_m2": 31.7, "asymmetry": 0.62, "Vzz_axis": "at 42° to its shortest bond (to Al)"}, "Al": {"Vzz_1e21_V_per_m2": -1.25, "asymmetry": 0.92, "isotope": "27Al", "quadrupole_coupling_size_MHz": 4.42, "highest_NQR_line_MHz": 1.18}}}, "structure": {"cell": {"a": 6.728, "b": 4.354, "c": 7.661}, "sites": [["Lu", "4c", 0.0275, 0.25, 0.1814], ["Pt", "4c", 0.2692, 0.25, 0.8819], ["Al", "4c", 0.1454, 0.25, 0.5626]], "relaxed_in": "r²SCAN", "starting_structure": "a calculated one from the Materials Project"}, "ground_state": {"method": "r²SCAN", "program": "dft", "energy_above_hull_meV_per_atom": 0, "magnetic_order": "none"}, "notes_on_the_results": {"notes": ["By Löwdin's projections in the DFT code, Pt's d orbitals hold 8.97 electrons, and dxy + dx²−y² − (dxz + dyz)/2 − dz² is −0.02, with z along the axis of Vzz. These counts move charge from anions to cations, so they compare only between sites with like neighbours, and to about 0.03 electron. A positive imbalance makes Vzz more positive, but uneven p orbitals, which aren't counted, often outweigh it.", "The gradient at Pt is what is left of large parts that cancel.", "At Lu and Al, a coarser mesh of k-points may change the gradient by up to a quarter, or by 0.04 × 10²¹ V/m² where it is small.", "Where the asymmetry is near 1, Vzz's sign and axis say little.", "The remaining notes are on the crystal's structure and ground state.", "Learned potentials relaxed some other structures of this formula and put them higher, and DFT didn't calculate them, so one may still be lower."]}, "run_times": {"this_property": ["r²SCAN single point with electric field gradients (12 atoms, 840 k-points): 49 s on 4 vCPUs (Intel Xeon).", "r²SCAN single point with electric field gradients on a coarser k-mesh as a check (12 atoms, 400 k-points): 71 s on 4 vCPUs (Intel Xeon).", "r²SCAN single point (12 atoms, 400 k-points): 20 s on 16 vCPUs (AMD EPYC).", "Together these used 13 vCPU-minutes."]}}